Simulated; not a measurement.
{"formula": "Mn3FeCr2(PO4)6", "space_group": "P1", "property": "refractive index and optical absorption", "method": {"name": "r²SCAN+U by independent particles, moved to HSE06's gap, without excitons, local fields, phonons or spin–orbit coupling", "program": "dft", "known_error": "We have no test on magnets, and in our tests on 54 other crystals with direct gaps over 1.2 eV, it missed the refractive index measured below the gap by 3% on average."}, "notes": ["The onsets share the error of HSE06's gap. In our tests on 44 magnetic insulators of 3d metals, HSE06 missed the measured gap, mostly an edge of absorption, by 0.7 eV on average, and was usually too wide.", "The remaining notes are on the crystal's structure and ground state.", "In our tests on oxides, the gap in r²SCAN with a U missed measured ones by 0.5 eV on average, and was about as often too wide as too narrow.", "r²SCAN+U can choose the wrong magnetic order, or give one to a crystal that really has none.", "With a U, an order of the d orbitals can distort a crystal far more than it really does."], "caution": "Some of these results are doubtful; see the notes after them.", "structure": {"cell": {"a": 8.193, "b": 8.264, "c": 8.434, "alpha": 61.51, "beta": 62.12, "gamma": 62.16}, "sites": [["Mn", "1a", 0, 0, 0], ["Mn", "1a", 0.2076, 0.2137, 0.2147], ["Mn", "1a", 0.4912, 0.5082, 0.4999], ["Fe", "1a", 0.7001, 0.7132, 0.7144], ["Cr", "1a", 0.3494, 0.3593, 0.3595], ["Cr", "1a", 0.848, 0.8606, 0.856], ["P", "1a", 0.0982, 0.8119, 0.4115], ["P", "1a", 0.2975, 0.6095, 0.9127], ["P", "1a", 0.4005, 0.1122, 0.806], ["P", "1a", 0.6004, 0.9078, 0.3074], ["P", "1a", 0.8088, 0.3998, 0.1048], ["P", "1a", 0.8908, 0.3153, 0.6078], ["O", "1a", 0.0254, 0.8438, 0.2633], ["O", "1a", 0.0911, 0.7702, 0.9297], ["O", "1a", 0.0973, 0.308, 0.4639], ["O", "1a", 0.1702, 0.9713, 0.3688], ["O", "1a", 0.2432, 0.0405, 0.8405], ["O", "1a", 0.2621, 0.607, 0.4244], ["O", "1a", 0.2793, 0.4512, 0.1165], ["O", "1a", 0.3341, 0.5456, 0.7579], ["O", "1a", 0.3626, 0.1833, 0.9563], ["O", "1a", 0.4185, 0.2672, 0.6002], ["O", "1a", 0.4392, 0.1125, 0.296], ["O", "1a", 0.4518, 0.6817, 0.8817], ["O", "1a", 0.53, 0.7525, 0.339], ["O", "1a", 0.6024, 0.4097, 0.2501], ["O", "1a", 0.6057, 0.9534, 0.7901], ["O", "1a", 0.6662, 0.8639, 0.4672], ["O", "1a", 0.7392, 0.3683, 0.5212], ["O", "1a", 0.7543, 0.931, 0.1046], ["O", "1a", 0.7945, 0.6067, 0.9531], ["O", "1a", 0.8348, 0.464, 0.695], ["O", "1a", 0.8648, 0.2439, 0.0257], ["O", "1a", 0.9018, 0.1078, 0.7527], ["O", "1a", 0.9485, 0.7915, 0.6157], ["O", "1a", 0.9604, 0.3581, 0.1856]], "relaxed_in": "r²SCAN+U (U = 1.7 eV on Mn, 2.5 eV on Fe and 1 eV on Cr)", "starting_structure": "a calculated one from the Materials Project"}, "values": {"refractive_index_at_long_wavelengths": 1.85, "electronic_permittivity": 3.44, "refractive_index_at_589_nm": 1.92, "refractive_index_at_589_nm_by_polarisation": {"at 45° from c": 1.87, "at 54° from b": 1.93, "at 14° from a": 1.96}, "birefringence_at_long_wavelengths": 0.074, "birefringence_at_589_nm": 0.09, "abbe_number": 13, "onset_of_direct_absorption_at_1_per_μm_eV": 2.82, "onset_above_band_gap_eV": 0.07, "onset_of_direct_absorption_at_10_per_μm_eV": 3.21, "direct_absorption_at_589_nm_per_μm": 0, "efficiency_of_an_ideal_solar_cell_0.5_μm_thick_by_direct_absorption_percent": 6.2}, "ground_state": {"method": "r²SCAN+U", "program": "dft", "energy_above_hull_meV_per_atom": 77, "magnetic_order": "antiferromagnetic"}, "notes_on_the_results": {"notes": ["Every transition is moved up by 1.59 eV, which makes the least direct gap 2.77 eV, as in HSE06. That is also its band gap, to within 0.02 eV.", "The transition across r²SCAN+U's least direct gap is forbidden or nearly so: its Kane energy 2|p|²/m is under 0.01 eV. No transition at that point up to 3.0 eV higher has a mean Kane energy of 1 eV.", "Some polarisation reaches 1 per μm at 2.78 eV, and at 3.48 eV all of them do, a spread of 0.70 eV. The first polarisation lies at 43° from a and the last at 13° from b, 81° apart.", "Up to 10 eV, the mean ε₂, smoothed by 0.1 eV, has peaks of 1.0 at 3.3 eV, 1.6 at 5.0 eV and 2.6 at 6.5 eV.", "Sunlight (AM1.5G) offers 3.4 mA/cm² above the band gap of 2.76 eV, of which a film 500 nm thick on a mirror, with no reflection at its front, absorbs 2.8. With only the radiative loss of a perfect absorber with that gap, a film's efficiency would be 6.2%. That is as uncertain as the absorption near the edge.", "The shift exceeds the gap that it corrects, so the strength of the absorption near the edge is uncertain. Where that absorption is strong, the index is uncertain too, even at long wavelengths. In a magnet one shift for all transitions is crude, and those within an ion's own shell, which colour many such crystals, are missing.", "The remaining notes are on the crystal's structure and ground state.", "The crystal's relaxation began in space group R3 with 36 atoms in the primitive cell, and didn't keep that symmetry."]}, "run_times": {"this_property": ["HSE06 single point with band energies (72 atoms, 8 k-points, bands at 5 k-points, spin-polarised): 5.0 min on 32 vCPUs (Intel Xeon).", "r²SCAN+U single point with independent-particle optics (72 atoms, 72 k-points, 36-point k-mesh for the optics, 514 bands, k·p interpolation between the k-points, spin-polarised): 13 min on 32 vCPUs (Intel Xeon).", "r²SCAN+U single point with independent-particle optics (72 atoms, 72 k-points, 1 k-point for the optics, 148 empty bands, spin-polarised): 10 min on 16 vCPUs (AMD EPYC).", "Together these used 12 vCPU-hours."]}}